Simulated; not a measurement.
{"formula": "Nb2Te3", "space_group": "C2/m", "property": "relaxed structure and formation energy", "method": {"name": "r²SCAN+rVV10", "program": "dft", "known_error": "On compounds with a large volume per atom in our tests, it missed measured formation enthalpies by 0.06 eV per atom and volumes by 1.7% on average. Its competing phases and elements may have used any of our builds. Put on one zero, their energies agreed within 0.13 meV per atom in nine of ten, but about one magnetic run in fifty ended in another state."}, "notes": ["A learned potential took the relaxation's first steps, and DFT finished it. No distortion of lower symmetry was looked for, except any that an order of spins or orbitals brings, so the crystal may be unstable against one.", "The values with spin–orbit coupling rest on a further run, with no atom moved. All the others leave it out.", "The hull is built from a list of measured and predicted phases of these elements, in the same method. Most of those were relaxed by a learned potential and then loosely by DFT, which in a few left the potential's cell as it was.", "In our tests the cohesive energies of 22 transition metals missed by 0.4 eV per atom on average, and a compound carries its elements' errors in proportion.", "The states at the Fermi level are averaged over about 0.1 eV.", "A label such as Nb1 counts that element's sites, in the structure's order.", "The formation energy is relative to bcc Nb and trigonal Te."], "values": {"formation_energy_eV_per_atom": -0.538, "energy_above_hull_meV_per_atom": 19, "cohesive_energy_eV_per_atom": 4.75, "band_gap_eV": 0.0, "states_at_fermi_level_per_eV_per_atom": 0.41, "unenhanced_sommerfeld_coefficient_mJ_per_K2_per_mol_of_atoms": 0.95, "density_g_per_cm3": 7.62, "volume_Å3_per_atom": 24.78, "magnetic_order": "none", "formation_energy_with_spin_orbit_eV_per_atom": -0.533, "band_gap_with_spin_orbit_eV": 0.0, "states_at_fermi_level_with_spin_orbit_per_eV_per_atom": 0.39, "dimensions_of_bonding": 3, "is_polar": false, "nearest_neighbours_Å": {"Nb–Te": 2.75}, "neighbours": {"Nb1": "6 Te (5 at 2.75 to 2.83 and 1 at 3.29 Å) and 2 Nb at 2.99 Å [NbTe₆ octahedron, uneven bonds, angles 78 to 114°]", "Nb2": "6 Te (3 at 2.79, 2 at 2.85 and 1 at 2.93 Å) and 2 Nb at 3.17 Å [NbTe₆ octahedron, angles 81 to 111°]", "Te1": "4 Nb (3 at 2.79 and 1 at 3.29 Å)", "Te2": "4 Nb (1 at 2.75, 2 at 2.78 and 1 at 2.93 Å)", "Te3": "4 Nb (2 at 2.83 and 2 at 2.85 Å) and 1 Te at 3.36 Å"}, "lowest_mixture_of_other_formulas": [{"formula": "Nb3Te4", "space_group": "P6_3/m", "share_of_atoms": 0.7, "formation_energy_eV_per_atom": -0.561, "structure_is_from": "the Materials Project"}, {"formula": "NbTe2", "space_group": "C2/m", "share_of_atoms": 0.3, "formation_energy_eV_per_atom": -0.547, "structure_is_from": "the Materials Project"}], "energy_above_that_mixture_meV_per_atom": 19}, "structure": {"cell": {"a": 15.151, "b": 3.696, "c": 10.544, "beta": 122.94}, "sites": [["Nb", "4i", 0.1684, 0, 0.3836], ["Nb", "4i", 0.2565, 0, 0.1267], ["Te", "4i", 0.09, 0, 0.8247], ["Te", "4i", 0.3727, 0, 0.4579], ["Te", "4i", 0.376, 0, 0.8478]], "relaxed_in": "r²SCAN+rVV10", "before_relaxation": {"source": "a calculated one from the Materials Project", "space_group": "C2/m", "cell": {"a": 15.261, "b": 3.703, "c": 10.658, "beta": 123.42}, "sites": [["Nb", "4i", 0.1664, 0, 0.3814], ["Nb", "4i", 0.2561, 0, 0.1261], ["Te", "4i", 0.089, 0, 0.8224], ["Te", "4i", 0.3712, 0, 0.4564], ["Te", "4i", 0.3771, 0, 0.8508]]}}, "notes_on_the_results": {"notes": ["Through its 6 Te, each Nb shares a face with 1 Nb, edges with 4 Nb, and corners with 7 Nb (Nb–Te–Nb 122 to 141°).", "The strongest bonds, judged by their lengths, form a three-dimensional network, which would be layers without the Nb–Te bonds of 3.29 Å or more.", "Another structure of this formula, one built by analogy with a form of Nb₂Se₃, in space group P2_1/m, lies 1 meV per atom below the crystal, which counts as a tie, and has nearly the same volume.", "The relaxed crystal is itself among the listed phases, one from the Materials Project, and the Materials Project or the COD lists a sample in its space group.", "No lower state came from starting with parallel or opposed spins. The first, coarse run had moments, which died in the relaxation."]}, "run_times": {"relaxation_and_ground_state": ["r²SCAN+rVV10 single point, 9 runs: from 7 s (10 atoms, 144 k-points, light settings) to 48 s (20 atoms, 80 k-points, spin-polarised, light settings) on 4 vCPUs, summing to 4.5 min.", "r²SCAN+rVV10 single point, 2 runs (10 atoms, light settings): 5 s (160 k-points) and 8 s (144 k-points, spin-polarised) on 16 vCPUs (AMD EPYC).", "r²SCAN+rVV10 single point (20 atoms, 80 k-points, spin-polarised, light settings): 3 s on one H100 GPU.", "r²SCAN+rVV10 relaxation (10 atoms, 160 k-points, spin-polarised, 8 steps): 25 s on 16 vCPUs (AMD EPYC).", "r²SCAN+rVV10 relaxation (10 atoms, 160 k-points, spin-polarised, 8 steps): 5 s on one H100 GPU.", "r²SCAN+rVV10 single point with band energies (10 atoms, 225 k-points, bands at 270 k-points): 10 s on 16 vCPUs (AMD EPYC).", "r²SCAN+rVV10 single point with density of states (10 atoms, 81 k-points, 648-point k-mesh for the density of states): 22 s on 4 vCPUs (AMD EPYC 9R45).", "r²SCAN+rVV10+SOC single point with density of states (10 atoms, 81 k-points, 648-point k-mesh for the density of states): 26 s on 16 vCPUs (AMD EPYC).", "Together these used 39 vCPU-minutes and 8 s of an H100."]}}